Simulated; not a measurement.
{"formula": "Cu4ZnFeGe2S8", "space_group": "Amm2", "property": "effective masses", "method": {"name": "r²SCAN without spin–orbit coupling or phonons, as the bare bands' conductivity masses, averaged over each edge's carriers at 300 K", "program": "The DFT code and BoltzTraP2 26.3.1", "known_error": "We have no test on magnets or on bands as narrow as its electrons', whose masses depend strongly on the functional, and whose real carriers often hop as small polarons."}, "notes": ["A carrier's mass is the harmonic mean over directions.", "The distance to the next band is the least at one k-point, among the states within 0.1 eV of the edge.", "The masses are averaged over magnetic domains.", "The moments are held in their order, which a real crystal may have lost at 300 K. Another order, even of nearly the same energy, can halve or double a heavy mass.", "The calculated cell is nearly 4 copies of a smaller one. That folds the bands, so the next band can be the same one, brought from another wavevector.", "The remaining notes are on the crystal's structure and ground state.", "r²SCAN can choose the wrong magnetic order, or give one to a crystal that really has none."], "caution": "Some of these results are doubtful; see the notes after them.", "values": {"electron_mass_mₑ": 9.7, "electron_masses_by_direction_mₑ": {"along c": 6.0, "along b": 10, "along a": 24}, "electron_density_of_states_mass_mₑ": 8.6, "effective_density_of_conduction_states_at_300_K_per_cm3": 6.3e+20, "distance_to_the_next_conduction_band_of_its_spin_eV": 0.0, "hole_mass_mₑ": 1.5, "hole_masses_by_direction_mₑ": {"along b": 1.4, "along c": 1.4, "along a": 1.6}, "hole_density_of_states_mass_mₑ": 2.2, "effective_density_of_valence_states_at_300_K_per_cm3": 8e+19, "distance_to_the_next_valence_band_of_its_spin_eV": 0.0}, "structure": {"cell": {"a": 7.487, "b": 7.488, "c": 10.534}, "sites": [["Cu", "8f", 0.2512, 0.2492, 0], ["Zn", "2a", 0, 0, 0.2499], ["Fe", "2b", 0.5, 0, 0.7504], ["Ge", "2a", 0, 0, 0.7513], ["Ge", "2b", 0.5, 0, 0.2488], ["S", "4c", 0.2459, 0, 0.8761], ["S", "4c", 0.258, 0, 0.3769], ["S", "4d", 0, 0.2422, 0.6224], ["S", "4e", 0.5, 0.2457, 0.1248]], "relaxed_in": "r²SCAN", "starting_structure": "a calculated one from the Materials Project"}, "ground_state": {"method": "r²SCAN", "program": "dft", "energy_above_hull_meV_per_atom": 2, "magnetic_order": "antiferromagnetic"}, "notes_on_the_results": {"notes": ["The gap of these bands, 0.88 eV, is well under HSE06's, 1.87, but HSE06 can overstate the gaps of such compounds, so either may be the nearer.", "The remaining notes are on the crystal's structure and ground state.", "Without a U, the gap in r²SCAN of a compound with moments on an open d shell can be several times too narrow."]}, "run_times": {"this_property": ["r²SCAN single point with band energies, 9 runs (32 atoms, 64 k-points, spin-polarised): from 75 s (bands at 1 k-point) to 6.2 min (bands at 244 k-points) on 16 vCPUs (AMD EPYC), summing to 39 min.", "BoltzTraP2, band interpolation and Boltzmann transport (32 atoms, 18 bands, 572 irreducible k-points): 19 s on 4 vCPUs (Intel Xeon).", "Together these used 10 vCPU-hours."]}}